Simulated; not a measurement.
{"formula": "BiB3O6", "space_group": "P2_1/c", "property": "refractive index and optical absorption", "method": {"name": "r²SCAN by independent particles, moved to HSE06's gap, without excitons, local fields, phonons or spin–orbit coupling", "program": "dft", "known_error": "In our tests on 54 crystals with direct gaps over 1.2 eV, it missed the refractive index measured below the gap by 3% on average, while Abbe numbers were about a quarter too high, and absorption near the edge was often only half the measured."}, "notes": ["If p, d or f levels of Bi form a band edge, spin–orbit coupling mixes them, which can brighten a weak or forbidden transition, though not one that parity forbids, and can shrink the spread between polarisations.", "The onsets share the error of HSE06's gap. In our tests on 56 compounds of Tl, Pb or Bi, HSE06 without spin–orbit coupling missed the measured gap by 0.5 eV on average, and was usually too wide.", "Coordinates of k are in the reciprocal axes of the conventional cell.", "The remaining notes are on the crystal's structure and ground state.", "With spin–orbit coupling a gap in r²SCAN is usually too narrow, so it needn't be nearer the real one than the gap without."], "caution": "Some of these results are doubtful; see the notes after them.", "values": {"refractive_index_at_long_wavelengths": 1.96, "electronic_permittivity": 3.85, "refractive_index_at_589_nm": 2.0, "refractive_index_at_589_nm_by_polarisation": {"at 6° from a": 1.98, "along b": 1.98, "nearly perpendicular to the ab plane": 2.03}, "birefringence_at_long_wavelengths": 0.047, "birefringence_at_589_nm": 0.05, "abbe_number": 40, "onset_of_direct_absorption_at_1_per_μm_eV": 5.24, "onset_above_band_gap_eV": 0.31, "onset_of_direct_absorption_at_10_per_μm_eV": 5.75, "direct_absorption_at_589_nm_per_μm": 0, "efficiency_of_an_ideal_solar_cell_0.5_μm_thick_by_direct_absorption_percent": 0.0}, "measured": ["Measured on BiB3O6 (monoclinic, C2): electronic permittivity 3.3 (single crystal, along c, 300 K, polarized IR reflectivity).", "Measured on BiB3O6 (monoclinic, C2): electronic permittivity 2.9 (single crystal, along b, 300 K, polarized IR reflectivity).", "Measured on BiB3O6 (C2): refractive index 1.917 (single crystal, at 1064 nm, greatest principal value, 298 K).", "Measured on BiB3O6 (C2): refractive index 1.7585 (single crystal, least principal value).", "Measured on Bi(BO2)3 (C2): refractive index 1.7806 (at 589 nm, least principal value).", "Measured on BiB3O6 (C2): refractive index 1.919 (single crystal, greatest principal value)."], "structure": {"cell": {"a": 4.263, "b": 11.713, "c": 7.278, "beta": 91.02}, "sites": [["Bi", "4e", 0.1609, 0.1149, 0.3695], ["B", "4e", 0.2, 0.0926, 0.8687], ["B", "4e", 0.3105, 0.6253, 0.4348], ["B", "4e", 0.319, 0.6614, 0.7941], ["O", "4e", 0.1481, 0.6266, 0.6173], ["O", "4e", 0.1929, 0.5296, 0.3215], ["O", "4e", 0.2117, 0.7223, 0.3246], ["O", "4e", 0.2288, 0.5795, 0.9389], ["O", "4e", 0.3441, 0.1581, 0.7258], ["O", "4e", 0.3559, 0.1162, 0.0411]], "relaxed_in": "r²SCAN", "starting_structure": "a calculated one from the Materials Project"}, "ground_state": {"method": "r²SCAN", "program": "dft", "energy_above_hull_meV_per_atom": 0, "magnetic_order": "none"}, "notes_on_the_results": {"notes": ["Every transition is moved up by 1.07 eV, which makes the least direct gap 5.11 eV, as in HSE06. The band gap in HSE06 is 4.94 eV, and without phonons nothing is absorbed between the two.", "The transition across r²SCAN's least direct gap, at the zone-boundary point k = (0.5, 0, 0), is weak: its Kane energy 2|p|²/m is 0.10 eV, as a mean over polarisations. The first transition at that point whose mean Kane energy is 1 eV or more lies 1.27 eV higher.", "Some polarisation reaches 1 per μm at 5.16 eV, and at 5.36 eV all of them do, a spread of 0.21 eV. The first polarisation lies along b and the last at 15° from c, 90° apart.", "Up to 12 eV, the mean ε₂, smoothed, has a peak of 6.0 at 7.9 eV.", "Spin–orbit coupling, which is left out, narrows the least direct gap by 0.74 eV, and may move the onsets by as much.", "The remaining notes are on the crystal's structure and ground state.", "Without spin–orbit coupling, a wide gap in r²SCAN of an oxide of Bi is typically within about 10% of the measured edge of absorption."]}, "run_times": {"this_property": ["HSE06 single point with band energies (40 atoms, 20 k-points, bands at 8 k-points): 54 s on 16 vCPUs (AMD EPYC).", "r²SCAN single point with independent-particle optics, 2 runs (40 atoms, 48 k-points): 23 s (1 k-point for the optics, 59 empty bands) and 4.3 min (92 empty bands) on 16 vCPUs (AMD EPYC).", "Together these used 90 vCPU-minutes."]}}